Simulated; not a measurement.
{"formula": "Cs2RbHfOF5", "space_group": "I4mm", "property": "relaxed structure and formation energy", "method": {"name": "r²SCAN", "program": "dft", "known_error": "On oxides and halides in our tests, it missed measured formation enthalpies by 0.07 eV per atom and volumes by 1% on average. Its competing phases and elements may have used any of our builds. Put on one zero, their energies agreed within 0.13 meV per atom in nine of ten, but about one magnetic run in fifty ended in another state."}, "notes": ["A learned potential took the relaxation's first steps, and DFT finished it. No distortion of lower symmetry was looked for, except any that an order of spins or orbitals brings, so the crystal may be unstable against one.", "The values with spin–orbit coupling rest on a further run, with no atom moved. All the others leave it out.", "The hull is built from a list of measured and predicted phases of these elements, in the same method. Most of those were relaxed by a learned potential and then loosely by DFT, which in a few left the potential's cell as it was.", "In our tests the cohesive energies of 22 transition metals missed by 0.4 eV per atom on average, and a compound carries its elements' errors in proportion.", "A label such as F1 counts that element's sites, in the structure's order.", "Our list of phases has no other structure of this formula, so none was compared.", "The gap of a halide in r²SCAN is typically 25 to 35% too narrow, by our tests."], "structure": {"cell": {"a": 6.662, "c": 9.543}, "sites": [["Cs", "4b", 0, 0.5, 0], ["Rb", "2a", 0, 0, 0.2423], ["Hf", "2a", 0, 0, 0.7591], ["O", "2a", 0, 0, 0.9551], ["F", "2a", 0, 0, 0.5295], ["F", "8c", 0.2155, 0.2155, 0.7335]], "relaxed_in": "r²SCAN", "before_relaxation": {"source": "a calculated one from the Alexandria database", "space_group": "I4mm", "cell": {"a": 6.746, "c": 9.693}, "sites": [["Cs", "4b", 0, 0.5, 0], ["Rb", "2a", 0, 0, 0.2408], ["Hf", "2a", 0, 0, 0.7591], ["O", "2a", 0, 0, 0.9536], ["F", "2a", 0, 0, 0.5308], ["F", "8c", 0.2142, 0.2142, 0.7349]]}}, "values": {"formation_energy_eV_per_atom": -3.373, "energy_above_hull_meV_per_atom": 16, "cohesive_energy_eV_per_atom": 4.94, "band_gap_eV": 5.22, "gap_is_direct": true, "least_direct_gap_eV": 5.22, "density_g_per_cm3": 5.02, "volume_Å3_per_atom": 21.18, "magnetic_order": "none", "formation_energy_with_spin_orbit_eV_per_atom": -3.371, "band_gap_with_spin_orbit_eV": 5.19, "least_direct_gap_with_spin_orbit_eV": 5.19, "dimensions_of_bonding": 3, "is_polar": true, "nearest_neighbours_Å": {"Hf–O": 1.87, "Hf–F": 2.05, "Rb–F": 2.68, "Cs–F": 3.26}, "neighbours": {"Cs": "10 F (4 at 3.26, 2 at 3.34 and 4 at 3.48 Å) and 2 O at 3.36 Å [distorted CsF₁₀O₂ cuboctahedron]", "Rb": "5 F (4 at 2.68 and 1 at 2.74 Å) and 1 O at 2.74 Å [RbF₅O octahedron]", "Hf": "1 O at 1.87 Å and 5 F (4 at 2.05 and 1 at 2.19 Å) [HfOF₅ octahedron, uneven bonds, angles 83 to 97°]", "O": "1 Hf at 1.87 Å, 1 Rb at 2.74 Å and 4 Cs at 3.36 Å", "F1": "1 Hf at 2.19 Å, 1 Rb at 2.74 Å and 4 Cs at 3.34 Å", "F2": "1 Hf at 2.05 Å, 1 Rb at 2.68 Å and 4 Cs (2 at 3.26 and 2 at 3.48 Å)"}, "lowest_mixture_of_other_formulas": [{"formula": "Cs2HfF6", "space_group": "P-3m1", "share_of_atoms": 0.45, "formation_energy_eV_per_atom": -3.718, "structure_is_from": "the Materials Project"}, {"formula": "CsF", "space_group": "Fm-3m", "share_of_atoms": 0.2, "formation_energy_eV_per_atom": -2.856, "structure_is_from": "the Materials Project"}, {"formula": "RbF", "space_group": "Fm-3m", "share_of_atoms": 0.2, "formation_energy_eV_per_atom": -2.87, "structure_is_from": "the Materials Project"}, {"formula": "HfO2", "space_group": "P2_1/c", "share_of_atoms": 0.15, "formation_energy_eV_per_atom": -3.802, "structure_is_from": "the Materials Project"}], "energy_above_that_mixture_meV_per_atom": 16}, "notes_on_the_results": {"notes": ["The formation energy is relative to bcc Cs, bcc Rb, hcp Hf, O₂ molecules and F₂ molecules.", "No moments survive from a start with parallel spins.", "The band gap is direct, at Γ."]}, "run_times": {"relaxation_and_ground_state": ["The learned potential PET-MAD, first guess at the structure, which DFT may not use (10 atoms): 12 s on 4 vCPUs (AMD EPYC).", "r²SCAN single point, 3 runs (10 atoms): from 7 s (3×3×3 k-mesh) to 21 s (75 k-points, spin-polarised) on 4 vCPUs (Intel Xeon), summing to 45 s.", "r²SCAN relaxation (10 atoms, 75 k-points, 5 steps): 19 s on 4 vCPUs (Intel Xeon).", "r²SCAN single point with band energies, 2 runs (10 atoms, 75 k-points): 9 s (bands at 3 k-points) and 24 s (bands at 49 k-points) on 4 vCPUs (Intel Xeon).", "r²SCAN+SOC single point with band energies (10 atoms, 3×3×3 k-mesh, bands at 8 k-points): 24 s on 4 vCPUs (Intel Xeon).", "Together these used 8.9 vCPU-minutes."]}}